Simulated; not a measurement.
{"formula": "C10H18CaO5", "space_group": "P-1", "property": "Seebeck coefficient against doping and temperature", "of": {"carriers": "electrons"}, "method": {"name": "Boltzmann equation at a constant relaxation time, on HSE06's bands with spin–orbit coupling, as our own script fitted them to its levels and r²SCAN's", "program": "The DFT code and BoltzTraP2 26.3.1", "known_error": "In our only tests with gaps over 1 eV in r²SCAN, on three oxides and TiCoSb, whose gaps reach 2.2 eV, it fell short of all 14 measured coefficients, typically by a third."}, "notes": ["BoltzTraP2 interpolated the bands from 45 k-points that symmetry leaves distinct, and misses further points near the edges by about 3 meV.", "Each mass is that of one parabolic band with as many electrons and the same conductivity or Seebeck coefficient.", "The values without an axis are for grains of all orientations side by side. In so low a symmetry the axes are the conductivity's principal ones, which are found anew at each doping and temperature.", "While one sign of carrier conducts, the coefficient depends on how the relaxation time changes with energy, and not on its length. The second set of values has scattering in proportion to the density of states, which in doped crystals missed measurements by more, nearly always falling short, and sometimes had the wrong sign.", "The highest power factor is sought among the dopings of 10¹⁷ to 10²¹ per cm³ that give the coefficient the carriers' own sign, and leave the Fermi level within 0.5 eV of the gap.", "Doping only moves the Fermi level in the static crystal's bands, which is crude at 10²¹ per cm³. Phonon drag and polarons are left out, and whether the crystal can be so doped or so heated isn't calculated.", "The remaining notes are on the crystal's structure and ground state.", "The gap in r²SCAN+rVV10 is typically 20 to 30% too narrow, by our tests."], "caution": "Some of these results are doubtful; see the notes after them.", "values": {"net_doping_per_cm3": [1e+18, 1e+19, 1e+20, 1e+21], "seebeck_coefficient_microvolt_per_K": {"300 K": [-678, -480, -284, -102], "600 K": [-742, -544, -346, -148], "900 K": [-776, -578, -380, -182]}, "seebeck_coefficient_with_scattering_by_density_of_states_microvolt_per_K": {"300 K": [-625, -427, -232, -72], "600 K": [-719, -521, -324, -139], "900 K": [-778, -580, -383, -196]}, "seebeck_coefficient_by_axis_microvolt_per_K": {"best conducting": {"300 K": [-689, -491, -294, -101], "600 K": [-737, -538, -339, -137], "900 K": [-759, -561, -362, -160]}, "second": {"300 K": [-652, -454, -259, -108], "600 K": [-752, -554, -357, -172], "900 K": [-809, -611, -414, -223]}, "third": {"300 K": [-680, -482, -287, -99], "600 K": [-761, -562, -365, -175], "900 K": [-803, -605, -407, -213]}}, "conductivity_over_relaxation_time_1e18_per_ohm_m_s": {"300 K": [0.0026, 0.026, 0.25, 1.7], "600 K": [0.0015, 0.015, 0.15, 1.2], "900 K": [0.0011, 0.011, 0.11, 0.96]}, "conductivity_over_relaxation_time_by_axis_1e18_per_ohm_m_s": {"best conducting": {"300 K": [0.0052, 0.052, 0.5, 3.8], "600 K": [0.0031, 0.031, 0.3, 2.5], "900 K": [0.0022, 0.022, 0.21, 1.8]}, "second": {"300 K": [0.0021, 0.021, 0.19, 1.1], "600 K": [0.0012, 0.011, 0.11, 0.95], "900 K": [0.00094, 0.0093, 0.093, 0.85]}, "third": {"300 K": [0.00046, 0.0046, 0.044, 0.32], "600 K": [0.00029, 0.0029, 0.028, 0.24], "900 K": [0.00024, 0.0024, 0.023, 0.22]}}, "fermi_level_above_the_conduction_band_bottom_eV": {"300 K": [-0.15, -0.09, -0.03, 0.04], "600 K": [-0.36, -0.24, -0.12, 0.01], "900 K": [-0.58, -0.4, -0.23, -0.03]}, "conductivity_mass_in_electron_masses": {"300 K": [11, 11, 11, 16], "600 K": [19, 19, 19, 23], "900 K": [25, 25, 26, 29]}, "seebeck_mass_in_electron_masses": {"300 K": [4.2, 4.2, 4.2, 3.7], "600 K": [3.4, 3.4, 3.4, 3.0], "900 K": [3.0, 3.0, 3.0, 2.7]}, "highest_power_factor_over_relaxation_time_1e10_W_per_m_K2_s": {"300 K": 2.5, "600 K": 2.9, "900 K": 3.2}, "doping_at_that_power_factor_per_cm3": {"300 K": 3e+20, "600 K": 6e+20, "900 K": 9e+20}, "seebeck_coefficient_at_that_power_factor_microvolt_per_K": {"300 K": -184, "600 K": -194, "900 K": -195}, "gap_of_these_bands_eV": 7.0}, "structure": {"cell": {"a": 5.872, "b": 6.712, "c": 15.573, "alpha": 71.84, "beta": 85.34, "gamma": 81.05}, "sites": [["Ca", "2i", 0.0998, 0.2734, 0.4488], ["H", "2i", -0.0437, 0.858, 0.2069], ["H", "2i", 0.0324, 0.759, 0.8929], ["H", "2i", -0.0077, 0.8116, 0.049], ["H", "2i", 0.0743, 0.7113, 0.7356], ["H", "2i", 0.2036, 0.5154, 0.9378], ["H", "2i", 0.1394, 0.618, 0.2493], ["H", "2i", 0.166, 0.569, 0.0937], ["H", "2i", 0.2379, 0.4653, 0.7813], ["H", "2i", 0.2368, 1.0496, 0.2554], ["H", "2i", 0.3165, 0.9425, 0.9411], ["H", "2i", 0.3617, 0.8879, 0.7862], ["H", "2i", 0.2743, 0.9981, 0.0963], ["H", "2i", 0.4206, 0.8096, 0.2929], ["H", "2i", 0.3688, 0.374, 0.5691], ["H", "2i", 0.5297, 0.643, 0.8305], ["H", "2i", 0.4885, 0.699, 0.9856], ["H", "2i", 0.4511, 0.7565, 0.1393], ["H", "2i", 0.4681, 0.7042, 0.5014], ["C", "2i", 0.1226, 0.8265, 0.3753], ["C", "2i", 0.2116, 0.6851, 0.9064], ["C", "2i", 0.1375, 0.7883, 0.218], ["C", "2i", 0.172, 0.7388, 0.062], ["C", "2i", 0.2511, 0.6345, 0.7513], ["C", "2i", 0.2391, 0.8785, 0.2827], ["C", "2i", 0.309, 0.7728, 0.9726], ["C", "2i", 0.3515, 0.7189, 0.8176], ["C", "2i", 0.2704, 0.8278, 0.1275], ["C", "2i", 0.3881, 0.6575, 0.6628], ["O", "2i", 0.0906, 0.6378, 0.4158], ["O", "2i", 0.0587, 0.9705, 0.4121], ["O", "2i", 0.2865, 0.6279, 0.5988], ["O", "2i", 0.4053, 0.2572, 0.5434], ["O", "2i", 0.4103, 0.3017, 0.3436]], "relaxed_in": "r²SCAN+rVV10", "starting_structure": "a measured one from the Crystallography Open Database"}, "ground_state": {"method": "r²SCAN+rVV10", "program": "dft", "energy_above_hull_meV_per_atom": 56, "magnetic_order": "none"}, "notes_on_the_results": {"notes": ["The electrons are so heavy that they may hop rather than move in bands, which the calculation assumes.", "The bands are r²SCAN's, corrected by a fit to HSE06's own levels at 47 k-points. Near the edges the fit misses a point that is left out of it by about 11 meV, on average.", "The bands have a gap of 7.00 eV, against a gap of 5.70 eV in r²SCAN with spin–orbit coupling.", "Within 0.3 eV of their bottom, the conduction bands have minima at the zone-boundary point k = (0.5, 0.5, 0.5) (one valley), at the zone-boundary point k = (0, 0.5, 0.5) (one valley, 0.09 eV higher) and at the zone-boundary point k = (0.5, 0.5, 0) (one valley, 0.12 eV higher). Here k is in the reciprocal axes of the conventional cell. Near the valence band's top the fit misses one of HSE06's own levels by 40 meV. Valleys with a barrier of under 15 meV between them count as one.", "The remaining notes are on the crystal's structure and ground state.", "The crystal's relaxation moved far from the starting structure.", "Its volume ends 7% smaller than in the measured structure from which it began."]}, "run_times": {"this_property": ["r²SCAN single point, 2 runs (68 atoms): 20 s (18 k-points) and 22 s (72 k-points) on 16 vCPUs.", "r²SCAN single point with band energies, 2 runs (68 atoms, 18 k-points): 19 s (bands at 38 k-points) and 27 s (bands at 83 k-points) on 16 vCPUs (AMD EPYC).", "r²SCAN+SOC single point with band energies, 4 runs (68 atoms, 18 k-points): from 29 s (bands at 5 k-points) to 2.6 min (bands at 38 k-points) on 16 vCPUs (Intel Xeon), summing to 5.7 min.", "Gaussian-process model of a hybrid's correction to the bands, 4 runs: 2 to 4 s each on 4 vCPUs (Intel Xeon), summing to 11 s.", "HSE06+SOC single point with band energies, 6 runs (68 atoms, 9 k-points, light settings): from 2.0 min (bands at 6 k-points) to 3.7 min (bands at 9 k-points) on 32 vCPUs (Intel Xeon), summing to 17 min.", "BoltzTraP2, band interpolation and Boltzmann transport (68 atoms, 24 bands, 45 irreducible k-points): 9 s on 4 vCPUs (Intel Xeon).", "BoltzTraP2, band interpolation and search for valleys (68 atoms, 24 bands, 45 irreducible k-points): 4 s on 4 vCPUs (Intel Xeon).", "Together these used 11 vCPU-hours."]}}